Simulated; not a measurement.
{"formula": "HfZr2", "space_group": "Cmcm", "property": "relaxed structure and formation energy", "method": {"name": "r²SCAN", "program": "dft", "known_error": "On alloys and other crystals with few anions or none in our tests, it missed measured formation enthalpies by 0.05 eV per atom and volumes by 1.5% on average. Its competing phases and elements may have used any of our builds. Put on one zero, their energies agreed within 0.13 meV per atom in nine of ten, but about one magnetic run in fifty ended in another state."}, "notes": ["A learned potential took the relaxation's first steps, and DFT finished it. No distortion of lower symmetry was looked for, except any that an order of spins or orbitals brings, so the crystal may be unstable against one.", "The values with spin–orbit coupling rest on a further run, with no atom moved. All the others leave it out.", "The hull is built from a list of measured and predicted phases of these elements, in the same method. Most of those were relaxed by a learned potential and then loosely by DFT, which in a few left the potential's cell as it was.", "In our tests the cohesive energies of 22 transition metals missed by 0.4 eV per atom on average, and a compound carries its elements' errors in proportion.", "The states at the Fermi level are averaged over about 0.1 eV.", "A label such as Zr1 counts that element's sites, in the structure's order.", "The formation energy is relative to hcp Hf and ω-Zr (lower in r²SCAN than its usual form)."], "caution": "Some of these results are doubtful; see the notes after them.", "structure": {"cell": {"a": 3.233, "b": 16.798, "c": 5.107}, "sites": [["Hf", "4c", 0, 0.055, 0.25], ["Zr", "4c", 0, 0.3911, 0.25], ["Zr", "4c", 0, 0.7208, 0.25]], "relaxed_in": "r²SCAN", "before_relaxation": {"source": "a calculated one from the Open Quantum Materials Database", "space_group": "Cmcm", "cell": {"a": 3.217, "b": 16.74, "c": 5.131}, "sites": [["Hf", "4c", 0, 0.0551, 0.25], ["Zr", "4c", 0, 0.3909, 0.25], ["Zr", "4c", 0, 0.7209, 0.25]]}}, "values": {"formation_energy_eV_per_atom": 0.008, "energy_above_hull_meV_per_atom": 38, "cohesive_energy_eV_per_atom": 5.91, "band_gap_eV": 0.0, "states_at_fermi_level_per_eV_per_atom": 0.69, "unenhanced_sommerfeld_coefficient_mJ_per_K2_per_mol_of_atoms": 1.62, "density_g_per_cm3": 8.64, "volume_Å3_per_atom": 23.11, "magnetic_order": "none", "formation_energy_with_spin_orbit_eV_per_atom": 0.006, "band_gap_with_spin_orbit_eV": 0.0, "states_at_fermi_level_with_spin_orbit_per_eV_per_atom": 0.7, "dimensions_of_bonding": 3, "is_polar": false, "nearest_neighbours_Å": {"Hf–Hf": 3.15, "Hf–Zr": 3.16, "Zr–Zr": 3.17}, "neighbours": {"Hf": "4 Hf (2 at 3.15 and 2 at 3.23 Å) and 8 Zr (4 at 3.16, 2 at 3.19 and 2 at 3.22 Å) [anticuboctahedron]", "Zr1": "6 Hf (4 at 3.16 and 2 at 3.19 Å) and 6 Zr (2 at 3.17, 2 at 3.23 and 2 at 3.28 Å) [anticuboctahedron]", "Zr2": "10 Zr at 3.17 to 3.28 Å and 2 Hf at 3.22 Å [anticuboctahedron]"}, "lowest_mixture_of_other_formulas": [{"formula": "HfZr5", "space_group": "Pmmm", "share_of_atoms": 0.8, "formation_energy_eV_per_atom": -0.015, "structure_is_from": "our own calculations"}, {"formula": "Hf", "share_of_atoms": 0.2}], "energy_above_that_mixture_meV_per_atom": 20}, "measured": ["Measured on HfZr2 (phase not stated): band gap 0 eV (a metal, no gap)."], "notes_on_the_results": {"notes": ["The crystal lies 38 meV per atom above another structure of this formula, one from OQMD in space group P6/mmm. That structure has a formation energy of −0.030 eV per atom and 22.7 Å³ per atom, and is listed with 3 atoms in its primitive cell. On its own mesh of k-points, that structure's gap is zero in r²SCAN.", "No lower state came from starting with parallel spins."]}, "run_times": {"relaxation_and_ground_state": ["The learned potential PET-MAD, first guess at the structure, which DFT may not use (6 atoms): 9 s on 4 vCPUs (AMD EPYC).", "r²SCAN single point, 5 runs (6 atoms): from 7 s (60 k-points, spin-polarised) to 19 s (288 k-points, spin-polarised, light settings) on 4 vCPUs (AMD EPYC), summing to 65 s.", "r²SCAN relaxation (6 atoms, 288 k-points, 5 steps): 18 s on 4 vCPUs (AMD EPYC).", "r²SCAN relaxation (6 atoms, 630 k-points, 4 steps): 9 s on 16 vCPUs (AMD EPYC).", "r²SCAN single point with band energies (6 atoms, 336 k-points, bands at 281 k-points): 8 s on 16 vCPUs (AMD EPYC).", "r²SCAN single point with density of states (6 atoms, 162 k-points, 1,296-point k-mesh for the density of states): 11 s on 4 vCPUs (AMD EPYC).", "r²SCAN+SOC single point with density of states (6 atoms, 162 k-points, 1,296-point k-mesh for the density of states): 20 s on 16 vCPUs (AMD EPYC).", "Together these used 17 vCPU-minutes."]}}